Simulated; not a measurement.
{"formula": "K2PdAt4", "space_group": "P4/mmm", "property": "band gap", "method": {"name": "HSE06, without phonons or spin–orbit coupling, but for the values that name the coupling", "program": "dft", "known_error": "In our tests on nine compounds of Pd, Pt or Ir without moments, none an oxide, fluoride or chloride, HSE06 missed the measured gap by 0.3 eV on average, either way."}, "notes": ["The change that spin–orbit coupling makes to the gap is from HSE06 made self-consistent with it.", "The remaining notes are on the crystal's structure and ground state.", "Nearly all the compounds of At from which the hull is built are copies of like elements' compounds, so a missing competing phase is likelier than usual.", "Spin–orbit coupling, left out unless a result names it, is strong in At. In our r²SCAN tests it raised four astatides' formation energies by 0.2 eV per At atom, lowered KAtF₄'s by as much, and narrowed the astatides' gaps by up to 0.9 eV.", "The ground state's two gaps alone don't show whether spin–orbit coupling has inverted the bands."], "structure": {"cell": {"a": 8.126, "c": 4.624}, "sites": [["K", "2e", 0, 0.5, 0.5], ["Pd", "1a", 0, 0, 0], ["At", "4j", 0.2375, 0.2375, 0]], "relaxed_in": "r²SCAN+rVV10", "starting_structure": "a guess, made by putting other elements into another crystal's structure, with its cell estimated from like compounds, by learned potentials and a fit to DFT's volumes"}, "values": {"band_gap_eV": 0.92, "gap_type": "indirect", "valence_top_at": "Z", "conduction_bottom_at": "M", "least_direct_gap_eV": 1.44, "least_direct_gap_at": "M", "band_gap_with_spin_orbit_eV": 0.66, "least_direct_gap_with_spin_orbit_eV": 1.22}, "ground_state": {"method": "r²SCAN+rVV10", "program": "dft", "energy_above_hull_meV_per_atom": 60, "band_gap_eV": 0.38, "band_gap_with_spin_orbit_eV": 0.16, "magnetic_order": "none"}, "run_times": {"this_property": ["HSE06 single point with band energies, 3 runs (7 atoms): from 25 s (16 k-points, bands at 4 k-points) to 42 s (54 k-points, bands at 8 k-points) on 16 vCPUs (Intel Xeon), summing to 95 s.", "HSE06+SOC single point with band energies (7 atoms, 45 k-points, bands at 3 k-points): 9.0 min on 32 vCPUs (Intel Xeon).", "Together these used 5.2 vCPU-hours."]}}